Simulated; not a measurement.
{"formula": "Hf3Pd12Bi", "space_group": "P4/mmm", "property": "relaxed structure and formation energy", "method": {"name": "r²SCAN", "program": "dft", "known_error": "On alloys and other crystals with few anions or none in our tests, it missed measured formation enthalpies by 0.05 eV per atom and volumes by 1.5% on average. Its competing phases and elements may have used any of our builds. Put on one zero, their energies agreed within 0.13 meV per atom in nine of ten, but about one magnetic run in fifty ended in another state."}, "notes": ["A learned potential took the relaxation's first steps, and DFT finished it. No distortion of lower symmetry was looked for, except any that an order of spins or orbitals brings, so the crystal may be unstable against one.", "The values with spin–orbit coupling rest on a further run, with no atom moved. All the others leave it out.", "The hull is built from a list of measured and predicted phases of these elements, in the same method. Most of those were relaxed by a learned potential and then loosely by DFT, which in a few left the potential's cell as it was.", "In our tests the cohesive energies of 22 transition metals missed by 0.4 eV per atom on average, and a compound carries its elements' errors in proportion.", "Without spin–orbit coupling, which lowers free atoms of Tl, Pb, Bi and Po, the cohesive energy is too high.", "The states at the Fermi level are averaged over about 0.1 eV.", "A label such as Hf1 counts that element's sites, in the structure's order.", "The formation energy is relative to hcp Hf, fcc Pd (ferromagnetic in r²SCAN, unlike the real metal; the moments lower that metal by about 10 meV per Pd atom) and rhombohedral Bi.", "Our list of phases has no other structure of this formula, so none was compared."], "values": {"formation_energy_eV_per_atom": -0.715, "energy_above_hull_meV_per_atom": 7, "cohesive_energy_eV_per_atom": 5.13, "band_gap_eV": 0.0, "states_at_fermi_level_per_eV_per_atom": 0.37, "unenhanced_sommerfeld_coefficient_mJ_per_K2_per_mol_of_atoms": 0.88, "density_g_per_cm3": 12.98, "volume_Å3_per_atom": 16.16, "magnetic_order": "none", "formation_energy_with_spin_orbit_eV_per_atom": -0.706, "band_gap_with_spin_orbit_eV": 0.0, "states_at_fermi_level_with_spin_orbit_per_eV_per_atom": 0.28, "dimensions_of_bonding": 3, "is_polar": false, "nearest_neighbours_Å": {"Hf–Pd": 2.76, "Pd–Pd": 2.79, "Pd–Bi": 2.83}, "neighbours": {"Hf1 and Hf2": "12 Pd at 2.76 to 2.83 Å [cuboctahedron]", "Pd1, Pd3 and Pd4": "8 Pd at 2.79 to 2.83 Å and 4 Hf at 2.81 to 2.83 Å [cuboctahedron]", "Pd2": "4 Bi at 2.83 Å and 8 Pd at 2.96 Å [cuboctahedron]", "Pd5": "2 Hf at 2.76 Å, 8 Pd (2 at 2.79, 4 at 2.83 and 2 at 2.96 Å) and 2 Bi at 2.96 Å [cuboctahedron]", "Bi": "12 Pd (4 at 2.83 and 8 at 2.96 Å) [cuboctahedron]"}, "shortest_distances_of_other_pairs_Å": {"Hf–Hf": 3.97}, "lowest_mixture_of_other_formulas": [{"formula": "HfPd3", "space_group": "P6_3/mmc", "share_of_atoms": 0.688, "formation_energy_eV_per_atom": -0.881, "structure_is_from": "the Materials Project"}, {"formula": "Pd5Bi2", "space_group": "C2/m", "share_of_atoms": 0.219, "formation_energy_eV_per_atom": -0.256, "structure_is_from": "the Materials Project"}, {"formula": "HfPd5", "space_group": "Cmmm", "share_of_atoms": 0.094, "formation_energy_eV_per_atom": -0.64, "structure_is_from": "the Materials Project"}], "energy_above_that_mixture_meV_per_atom": 7}, "structure": {"cell": {"a": 4.005, "c": 16.118}, "sites": [["Hf", "1a", 0, 0, 0], ["Hf", "2g", 0, 0, 0.2464], ["Pd", "1c", 0.5, 0.5, 0], ["Pd", "1d", 0.5, 0.5, 0.5], ["Pd", "2h", 0.5, 0.5, 0.2443], ["Pd", "4i", 0, 0.5, 0.122], ["Pd", "4i", 0, 0.5, 0.3646], ["Bi", "1b", 0, 0, 0.5]], "relaxed_in": "r²SCAN", "before_relaxation": {"source": "a guess, made by putting other elements into another crystal's structure, and relaxing or resizing it with learned potentials", "space_group": "P4/mmm", "cell": {"a": 4, "c": 16.177}, "sites": [["Hf", "1a", 0, 0, 0], ["Hf", "2g", 0, 0, 0.245], ["Pd", "1c", 0.5, 0.5, 0], ["Pd", "1d", 0.5, 0.5, 0.5], ["Pd", "2h", 0.5, 0.5, 0.244], ["Pd", "4i", 0, 0.5, 0.1216], ["Pd", "4i", 0, 0.5, 0.3639], ["Bi", "1b", 0, 0, 0.5]]}}, "notes_on_the_results": {"notes": ["The relaxed crystal is itself among the listed phases, one built by analogy with a form of Sc₃Pd₁₂Bi.", "No lower state came from starting with parallel spins."]}, "run_times": {"relaxation_and_ground_state": ["The learned potential PET-MAD, first guess at the structure, which DFT may not use (16 atoms): 9 s on 4 vCPUs (AMD EPYC).", "r²SCAN single point, 2 runs (16 atoms): 10 s (32 k-points, spin-polarised) and 13 s (243 k-points, light settings) on 4 vCPUs (AMD EPYC).", "r²SCAN single point, 3 runs (16 atoms): from 9 s (243 k-points, spin-polarised, light settings) to 25 s (864 k-points) on 16 vCPUs, summing to 56 s.", "r²SCAN relaxation (16 atoms, 196 k-points, 4 steps): 9 s on 16 vCPUs (AMD EPYC).", "r²SCAN single point with band energies (16 atoms, 196 k-points, bands at 103 k-points): 19 s on 16 vCPUs (Intel Xeon).", "r²SCAN single point with density of states (16 atoms, 98 k-points, 784-point k-mesh for the density of states): 12 s on 16 vCPUs (Intel Xeon).", "r²SCAN+SOC single point with density of states (16 atoms, 98 k-points, 784-point k-mesh for the density of states): 75 s on 16 vCPUs (Intel Xeon).", "Together these used 48 vCPU-minutes."]}}